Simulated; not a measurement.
{"formula": "K6Yb3P5S20", "space_group": "C2/c", "property": "a calculation that gave no result", "of": "relaxed structure and ground state", "method": {"name": "vdW-DF2", "program": "VASP 6.6.1", "in_general": "The crystal is relaxed with density functional theory in VASP, a plane-wave PAW code, using vdW-DF2, a nonlocal van der Waals functional, with spin. DFT starts from a learned potential's guess (PET-MAD or PET-OMat) where that lies near the starting structure, and from the starting structure too where the guess goes far. A few collinear magnetic orders are tried wherever a moment survives, and the relaxation keeps the starting symmetry unless such an order lowers it. All this is at 0 K, for perfectly ordered crystals, without zero-point energy, spin–orbit coupling or a Hubbard U. VASP gives the energies, forces and stresses, and our own optimiser moves the atoms and the cell, with the stress corrected for the finite cutoff."}, "notes": ["Its times may leave out other runs that it had begun."], "structure": {"relaxed_in": null, "starting_structure": "a measured one from the Crystallography Open Database", "before_relaxation": {"space_group": "C2/c", "cell": {"a": 27.12, "b": 12.551, "c": 25.193, "beta": 118.94}, "sites": [["K", "8f", 0.0308, 0.1786, 0.0217], ["K", "8f", 0.0686, 0.2107, 0.2303], ["K", "8f", 0.0722, 0.2054, 0.732], ["K", "8f", 0.1682, 0.3326, 0.577], ["K", "8f", 0.1779, 0.4018, 0.3624], ["K", "8f", 0.2178, 0.2899, 0.0736], ["Yb", "8f", 0.0141, 0.4903, 0.8775], ["Yb", "8f", 0.125, 0.0062, 0.4374], ["Yb", "8f", 0.2327, 0.0302, 0.2434], ["P", "8f", 0.0674, 0.2624, 0.4078], ["P", "8f", 0.0831, 0.2621, 0.9056], ["P", "8f", 0.1267, 0.4623, 0.69], ["P", "8f", 0.1697, 0.0006, 0.5947], ["P", "8f", 0.1773, 0.0278, 0.3362], ["S", "8f", 0.021, 0.1267, 0.3848], ["S", "8f", 0.0341, 0.1338, 0.8969], ["S", "8f", 0.0454, 0.356, 0.4604], ["S", "8f", 0.0503, 0.3509, 0.332], ["S", "8f", 0.0505, 0.3483, 0.8263], ["S", "8f", 0.0679, 0.3733, 0.6204], ["S", "8f", 0.0821, 0.4445, 0.2177], ["S", "8f", 0.0863, 0.3658, 0.9706], ["S", "8f", 0.0935, 0.0479, 0.5278], ["S", "8f", 0.0951, 0.0302, 0.3158], ["S", "8f", 0.1503, 0.2248, 0.4515], ["S", "8f", 0.1599, 0.2024, 0.9277], ["S", "8f", 0.163, 0.1311, 0.1393], ["S", "8f", 0.1736, 0.4496, 0.1634], ["S", "8f", 0.1819, 0.3695, 0.7601], ["S", "8f", 0.1911, 0.1003, 0.7954], ["S", "8f", 0.1958, 0.1628, 0.3013], ["S", "8f", 0.2087, 0.1166, 0.6585], ["S", "8f", 0.2154, 0.0325, 0.0523], ["S", "8f", 0.2264, 0.0249, 0.4279]]}}, "notes_on_the_results": {"notes": ["It was stopped before it finished."]}, "run_times": {"this_calculation": ["The learned potential PET-MAD, first guess at the structure, which DFT may not use (136 atoms): 44 s on 4 vCPUs (AMD EPYC).", "VASP, vdW-DF2 single point, unfinished, 2 runs (136 atoms, 3 k-points, spin-polarised, light settings): 10 h each on 32 vCPUs (AMD EPYC).", "Together these used 640 vCPU-hours."]}}